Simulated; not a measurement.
{"formula": "Cr2Pd3Pt3", "space_group": "Pmmm", "property": "Bader charges", "method": {"name": "r²SCAN, with Bader's analysis of the density", "program": "our DFT code", "known_error": "In our tests on over 100 crystals, our DFT code's and VASP's mean charges of an element differed by 0.01 e in the median, and by about 0.3 e at most, in perchlorates, where our DFT code's match a calculation with all the electrons."}, "notes": ["Sites are numbered by element in the order of the structure's list, and are given only where an element's atoms differ by 0.05 e or more.", "A Bader charge is not an oxidation state: in a salt it's usually smaller, and in an alloy it also counts how the atoms share the space.", "Our own script averages the atoms' charges, and gives any maximum of the density on a bond between two like atoms of a non-metal or metalloid to those atoms.", "Electrons between the atoms, as in an electride, count as an atom's unless the density has a maximum there.", "The values leave out spin–orbit coupling.", "The remaining notes are on the crystal's structure and ground state.", "r²SCAN puts the magnetic metals Cr, Fe and Co too low in energy beside many of their compounds, so one that has been made can seem unstable, most of all where that element is among its competing phases.", "r²SCAN can give a metal moments that are too large, or that the real one lacks, and can choose the wrong order."], "values": {"mean_charges_e": {"Cr": 1.12, "Pd": -0.2, "Pt": -0.55}, "charges_of_unlike_sites_e": {"Pd1": -0.23, "Pd2": -0.18, "Pt1": -0.62, "Pt2": -0.51, "Pt3": -0.51}, "mean_basin_volumes_Å3": {"Cr": 10.0, "Pd": 15.2, "Pt": 17.7}}, "structure": {"cell": {"a": 3.901, "b": 3.89, "c": 7.808}, "sites": [["Cr", "2q", 0, 0, 0.2508], ["Pd", "1e", 0, 0.5, 0], ["Pd", "2t", 0.5, 0.5, 0.2486], ["Pt", "1b", 0.5, 0, 0], ["Pt", "1d", 0.5, 0, 0.5], ["Pt", "1g", 0, 0.5, 0.5]], "relaxed_in": "r²SCAN", "starting_structure": "a calculated one from the Alexandria database"}, "ground_state": {"method": "r²SCAN", "program": "our DFT code", "energy_above_hull_meV_per_atom": 25, "magnetic_order": "antiferromagnetic"}, "notes_on_the_results": {"notes": ["The remaining notes are on the crystal's structure and ground state.", "The crystal lies 25 meV per atom above another structure of this formula, one from our own calculations in space group P4/mmm."]}, "run_times": {"this_property": ["Our DFT code, r²SCAN single point with Bader charges (16 atoms, 392 k-points, spin-polarised): 61 s on 16 vCPUs (AMD EPYC)."]}}